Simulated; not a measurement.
{"formula": "Hf3Sn2S8", "space_group": "C2/m", "property": "effective masses", "method": {"name": "r²SCAN without spin–orbit coupling or phonons, as the bare bands' conductivity masses, averaged over each edge's carriers at 300 K", "program": "The DFT code and BoltzTraP2 26.3.1", "known_error": "In our tests against HSE06 with spin–orbit coupling, r²SCAN's mean masses were 8% off for the electrons of 12 semiconductors and 13% off for the holes of nine, which were mostly too light."}, "notes": ["The layers lie in the bc plane.", "A carrier's mass is the harmonic mean over directions.", "The distance to the next band is the least at one k-point, among the states within 0.1 eV of the edge.", "Coordinates of k are in the reciprocal axes of the conventional cell."], "structure": {"cell": {"a": 14.277, "b": 7.403, "c": 6.442, "beta": 108.07}, "sites": [["Hf", "2a", 0, 0, 0], ["Hf", "4h", 0, 0.2565, 0.5], ["Sn", "4i", 0.2902, 0, 0.8552], ["S", "4i", 0.1021, 0, 0.3994], ["S", "4i", 0.3886, 0, 0.5552], ["S", "8j", 0.1069, 0.2353, 0.8976]], "relaxed_in": "r²SCAN", "starting_structure": "a calculated one from the Alexandria database"}, "values": {"electron_mass_mₑ": 0.58, "electron_masses_by_direction_mₑ": {"along b": 0.35, "at 5° from a": 0.51, "at 5° from the normal to the ab plane": 2.6}, "electron_mass_within_layers_mₑ": 0.57, "electron_density_of_states_mass_mₑ": 0.7, "effective_density_of_conduction_states_at_300_K_per_cm3": 1.5e+19, "conduction_bottom_at": "Γ", "distance_to_the_next_conduction_band_eV": 0.55, "hole_mass_mₑ": 0.55, "hole_masses_by_direction_mₑ": {"at 11° from the normal to the ab plane": 0.28, "at 11° from a": 0.63, "along b": 2.9}, "hole_mass_within_layers_mₑ": 0.58, "hole_density_of_states_mass_mₑ": 0.89, "effective_density_of_valence_states_at_300_K_per_cm3": 2.1e+19, "valence_top_at": "zone-boundary point k = (1, 0, 0)", "distance_to_the_next_valence_band_eV": 0.9}, "ground_state": {"method": "r²SCAN", "program": "dft", "energy_above_hull_meV_per_atom": 64, "magnetic_order": "none"}, "notes_on_the_results": {"notes": ["The remaining notes are on the crystal's structure and ground state.", "At its size, the gap in r²SCAN is typically 20 to 40% too narrow, by our tests, and can be under half the real one."]}, "run_times": {"this_property": ["r²SCAN single point with band energies, 6 runs (13 atoms, 75 k-points): from 11 s (bands at 55 k-points) to 24 s (bands at 287 k-points) on 16 vCPUs (AMD EPYC), summing to 1.7 min.", "BoltzTraP2, band interpolation and Boltzmann transport (13 atoms, 4 bands, 662 irreducible k-points): 36 s on 4 vCPUs (AMD EPYC).", "Together these used 30 vCPU-minutes."]}}